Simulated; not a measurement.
{"material": "Cmc2₁ WP₂(111) on P6/mmm SrAg₅(10-10)", "family": "joints between two conductors", "design": {"substrate": "SrAg5", "film": "WP2", "fit": 1}, "method": "One abrupt interface between two stoichiometric slabs in vacuum, at 0 K, with the film strained to the substrate. Indices are on the axes of each space group's standard setting. Each crystal was relaxed beforehand in r²SCAN+rVV10 in VASP. The learned potential PET-MAD ranked its faces and endings, and with D3 chose the arrangement, and but for magnetic metals and some other magnets set the film's thinning and inner displacements and each slab's far face, which DFT holds as they are. r²SCAN+rVV10 in our DFT code (PAW, 480 eV, dipole correction) relaxed up to 6 Å on each side of the interface, and the same atoms of each slab alone, for up to three pairs of endings. The values are those of the pair with the highest work of separation less the cost of its two cuts, which is the potential's less what the bare slabs gain in DFT.", "check_against_measurements": {"summary": "The works were compared with published values for 30 pairs. The 6 pairs of solid elements, whose values rest on estimated surface energies, were 0.27 J/m² off (root mean square), but the 24 of a metal on a carbide, nitride or boride, mostly measured as liquid drops and then raised by 28% (the median by which the solid metals' calculated surface energies exceed their liquids' measured surface tensions), were 1.3 J/m² too high on average, and their differences hardly beat predicting none (1.15 against 1.26 J/m²). The work functions of 41 faces, nearly all of elements, were 0.31 eV off, and 0.11 eV too low on average. Works between other compounds, and the distance, are unchecked. About a fifth of the library was added after this comparison: most of its magnets, ordered alloys and semimetals, every crystal of over 24 atoms, and those with Pr, Nd or a noble gas.", "properties": {"work of separation": {"bar": "missed, with an error in a change of 1.18 J/m², against a bar of 0.45 and 1.44 for predicting no change", "least_change_taken_as_resolved": "1.45 J/m²"}, "contact potential": {"bar": "missed, with an error in a change of 0.41 eV, against a bar of 0.30 and 0.82 for predicting no change", "least_change_taken_as_resolved": "0.45 eV"}}}, "warnings": ["Nothing tests how far the two crystals would react in time, or whether this interface could be grown. Other faces, endings or oxygen contents can give very different values."], "caution": "Some of these results are doubtful; see the notes after them.", "substrate": {"formula": "SrAg5", "space_group": "P6/mmm", "lattice_lengths_A": [5.697, 5.697, 4.548], "face": "(10-10)", "cells_in_the_ending": 1, "outer_planes_before_relaxing": "SrAg, Ag at 1.6 Å, Ag₂ at 2.5 Å", "on_the_relaxed_bare_face": "each element's outermost atom lies at a depth of 0.0 Å for Ag and 0.0 Å for Sr", "bare_work_function_eV": 3.11}, "film": {"formula": "WP2", "space_group": "Cmc2_1", "lattice_lengths_A": [3.172, 11.144, 4.972], "face": "(111)", "cells_in_the_ending": 1, "outer_planes_before_relaxing": "P, W at 0.4 Å, WP₂ at 1.1 Å, P at 1.4 Å", "on_the_relaxed_bare_face": "each element's outermost atom lies at a depth of 0.0 Å for P and 0.6 Å for W", "note": "The lattice lengths are the unstrained crystal's, and the bare levels the strained film's.", "bare_work_function_eV": 4.63}, "fit": "3 cells of WP₂(111) on 4 of SrAg₅(10-10), with [3-1-2] along [0001], in 103.6 Å² and 162 atoms; the film is strained by +3.0% and −0.7% in the plane and −0.5% along its normal", "values": {"work_of_separation_J_per_m2": 1.9, "shortest_distance_across_A": 2.41, "contact_potential_eV": 1.52}, "standard_errors": {}, "definitions": {"work_of_separation_J_per_m2": "The energy to part the interface into two relaxed slabs, with the film still strained.", "shortest_distance_across_A": "The shortest distance between an atom of the substrate and one of the film.", "contact_potential_eV": "The film's work function less the substrate's, on the bare faces that join."}, "search": ["the learned potential PET-MAD, with D3's dispersion, relaxed 32 placings of 2 pairs of endings, and has a work of separation of 2.06 J/m² for this one", "SrAg₅ ends, before relaxing and in one cell of its face, in SrAg, Ag at 1.6 Å, Ag₂ at 2.5 Å", "WP₂ ends, before relaxing and in one cell of its face, in P, W at 0.4 Å, WP₂ at 1.1 Å, P at 1.4 Å"], "other_endings": ["in the same DFT with SrAg₅ ending in Ag, Ag₂ at 0.8 Å, Ag at 1.6 Å, which ranks 0.33 J/m² behind: contact potential +0.45 eV and work of separation 1.57 J/m², with a bare work function of 4.18 eV for SrAg₅ and P–Ag nearest across (its joined cell's furthest atom, of Ag, moved 0.49 Å)"], "bonding": "shortest distance across 2.41 Å (P–Ag, the film's atom first); contacts within 1.17 times their covalent radii and 0.7 Å of both atoms' shortest: P–Ag 3.9 per nm² at 2.41–2.92 Å, W–Ag 2.9 per nm² at 2.68–3.14 Å, P–Sr 8.7 per nm² at 2.84–3.52 Å, W–Sr 2.9 per nm² at 3.30–3.64 Å", "structure": {"cell_A": [[-9.096, 0.0, 0.0], [-4.548, -11.394, 0.0], [0.0, 0.0, 40.32]], "symbols": "Ag Ag Ag Ag Sr Ag Ag Ag Ag Ag Sr Ag Ag Ag Ag Ag Sr Ag Ag Ag Ag Ag Sr Ag Ag Ag Ag Ag Sr Ag Ag Ag Ag Ag Sr Ag Ag Ag Ag Ag Sr Ag Ag Ag Ag Ag Sr Ag Ag Ag Ag Ag Sr Ag Ag Ag Ag Ag Sr Ag Ag Ag Ag Ag Sr Ag Ag Ag Ag Ag Sr Ag P W P P W P P W P P W P P W P P W P P W P P W P P W P P W P P W P P W P P W P P W P P W P P W P P W P P W P P W P P W P P W P P W P P W P P W P P W P P W P P W P P W P P W P P W P", "substrate_atoms": 72, "positions_from_the_learned_potential_A": [[-9.1, -5.7, 6.97], [-6.83, -4.31, 7.7], [-6.83, -1.38, 7.7], [-9.1, -2.85, 8.32], [-9.1, -5.7, 10.09], [-6.82, -2.85, 10.08], [-9.1, -2.85, 11.7], [-6.82, -1.42, 12.53], [-6.82, -4.27, 12.53], [-9.1, -0.0, 13.35], [-9.1, -2.85, 14.99], [-6.82, -5.7, 14.99], [-9.08, -5.71, 16.68], [-6.83, -4.3, 17.54], [-6.88, -1.39, 17.56], [-9.09, -2.91, 18.26], [-9.46, -5.89, 20.07], [-6.74, -2.71, 20.07], [-4.55, -5.7, 6.97], [-2.28, -4.31, 7.7], [-2.28, -1.38, 7.7], [-4.55, -2.85, 8.32], [-4.55, -5.7, 10.09], [-2.28, -2.85, 10.08], [-4.55, -2.85, 11.7], [-2.27, -1.42, 12.53], [-2.27, -4.27, 12.53], [-4.55, -0.0, 13.35], [-4.55, -2.85, 14.99], [-2.27, -5.7, 14.99], [-4.56, -5.68, 16.63], [-2.27, -4.26, 17.37], [-2.25, -1.43, 17.35], [-4.59, -2.79, 18.09], [-4.16, -5.6, 19.93], [-2.35, -2.82, 19.71], [-9.1, -11.39, 6.97], [-6.83, -10.01, 7.7], [-6.83, -7.08, 7.7], [-9.1, -8.54, 8.32], [-9.1, -11.39, 10.09], [-6.82, -8.54, 10.08], [-9.1, -8.55, 11.7], [-6.82, -7.12, 12.53], [-6.82, -9.97, 12.53], [-9.1, -5.7, 13.35], [-9.1, -8.55, 14.99], [-6.82, -11.39, 14.99], [-4.56, -0.02, 16.55], [-6.84, -9.99, 17.49], [-6.77, -7.15, 17.42], [-9.07, -8.47, 18.17], [-9.14, -11.25, 19.71], [-6.82, -8.46, 19.94], [-4.55, -11.39, 6.97], [-11.37, -10.01, 7.7], [-11.37, -7.08, 7.7], [-4.55, -8.54, 8.32], [-4.55, -11.39, 10.09], [-11.37, -8.54, 10.08], [-4.55, -8.55, 11.7], [-11.37, -7.12, 12.53], [-11.37, -9.97, 12.53], [-4.55, -5.7, 13.35], [-4.55, -8.55, 14.99], [-11.37, -11.39, 14.99], [-4.54, -11.35, 16.67], [-11.34, -9.94, 17.38], [-11.4, -7.12, 17.48], [-4.54, -8.61, 18.25], [-0.18, -0.18, 20.11], [-11.25, -8.68, 19.89], [-1.71, -2.93, 33.35], [-4.11, -2.51, 32.99], [-3.34, -7.89, 33.16], [-10.89, -5.09, 33.07], [-4.19, -5.74, 32.37], [-5.9, -4.0, 32.22], [-3.42, -2.29, 30.81], [-10.47, -5.75, 30.65], [-9.5, -3.42, 30.63], [-3.48, -4.41, 30.4], [-5.87, -5.07, 29.84], [-3.09, -7.15, 29.49], [-9.68, -5.51, 28.3], [-3.07, -5.13, 28.07], [-2.12, -2.81, 28.05], [-5.2, -3.81, 27.83], [-7.6, -4.45, 27.26], [-4.81, -6.53, 26.9], [-2.32, -4.87, 25.72], [-4.8, -4.51, 25.48], [-3.86, -2.18, 25.47], [-11.48, -6.98, 25.27], [-9.3, -3.86, 24.68], [-1.97, -2.14, 24.4], [-4.03, -4.27, 23.02], [-11.15, -7.69, 22.99], [-10.37, -5.39, 22.95], [-4.13, -6.46, 22.71], [-1.89, -3.25, 22.32], [-6.88, -5.08, 20.89], [-6.26, -6.72, 33.35], [-8.66, -6.31, 32.99], [-3.34, -0.29, 33.16], [-6.35, -8.89, 33.07], [-8.74, -9.53, 32.37], [-10.45, -7.8, 32.22], [-7.97, -6.09, 30.81], [-5.92, -9.55, 30.65], [-4.95, -7.22, 30.63], [-8.03, -8.21, 30.4], [-10.42, -8.86, 29.84], [-7.64, -10.95, 29.49], [-5.13, -9.31, 28.3], [-7.61, -8.93, 28.07], [-6.67, -6.61, 28.05], [-9.75, -7.61, 27.83], [-12.15, -8.25, 27.26], [-9.36, -10.34, 26.91], [-6.89, -8.66, 25.69], [-9.36, -8.31, 25.49], [-8.42, -5.99, 25.49], [-6.93, -10.76, 25.25], [-4.79, -7.63, 24.72], [-6.56, -5.89, 24.38], [-8.66, -8.03, 22.96], [-2.02, -0.07, 23.0], [-5.67, -9.15, 22.62], [-8.66, -10.21, 22.61], [-6.54, -6.91, 22.28], [-12.7, -9.13, 21.75], [-10.81, -10.52, 33.35], [-4.11, -10.11, 32.99], [-7.89, -4.09, 33.16], [-6.35, -1.29, 33.07], [-8.74, -1.94, 32.37], [-1.36, -0.2, 32.22], [-12.52, -9.89, 30.81], [-5.92, -1.95, 30.65], [-9.5, -11.02, 30.63], [-8.03, -0.62, 30.4], [-1.33, -1.27, 29.84], [-7.64, -3.36, 29.49], [-5.13, -1.71, 28.3], [-7.61, -1.33, 28.07], [-11.22, -10.4, 28.05], [-0.65, -0.01, 27.83], [-3.06, -0.65, 27.26], [-9.36, -2.75, 26.9], [-6.87, -1.06, 25.7], [-9.35, -0.72, 25.49], [-12.99, -9.78, 25.48], [-6.92, -3.16, 25.24], [-4.76, -0.03, 24.69], [-11.1, -9.73, 24.42], [-8.59, -0.55, 23.06], [-6.47, -3.86, 22.95], [-5.54, -1.57, 22.62], [-8.58, -2.7, 22.52], [-11.08, -10.75, 22.32], [-3.43, -1.57, 21.71]], "relaxed_positions_A": [[-9.1, -5.7, 6.97], [-6.83, -4.31, 7.7], [-6.83, -1.38, 7.7], [-9.1, -2.85, 8.32], [-9.1, -5.7, 10.09], [-6.82, -2.85, 10.08], [-9.1, -2.85, 11.7], [-6.82, -1.42, 12.53], [-6.82, -4.27, 12.53], [-9.1, 0.0, 13.35], [-9.1, -2.85, 14.99], [-6.82, -5.7, 14.99], [-9.08, -5.72, 16.71], [-6.83, -4.3, 17.59], [-6.88, -1.38, 17.57], [-9.08, -2.91, 18.3], [-9.51, -5.89, 20.12], [-6.73, -2.59, 20.11], [-4.55, -5.7, 6.97], [-2.28, -4.31, 7.7], [-2.28, -1.38, 7.7], [-4.55, -2.85, 8.32], [-4.55, -5.7, 10.09], [-2.28, -2.85, 10.08], [-4.55, -2.85, 11.7], [-2.27, -1.42, 12.53], [-2.27, -4.27, 12.53], [-4.55, 0.0, 13.35], [-4.55, -2.85, 14.99], [-2.27, -5.7, 14.99], [-4.56, -5.66, 16.63], [-2.26, -4.26, 17.39], [-2.24, -1.42, 17.37], [-4.59, -2.8, 18.12], [-4.19, -5.63, 19.91], [-2.37, -2.82, 19.73], [-9.1, -11.39, 6.97], [-6.83, -10.01, 7.7], [-6.83, -7.08, 7.7], [-9.1, -8.54, 8.32], [-9.1, -11.39, 10.09], [-6.82, -8.54, 10.08], [-9.1, -8.55, 11.7], [-6.82, -7.12, 12.53], [-6.82, -9.97, 12.53], [-9.1, -5.7, 13.35], [-9.1, -8.55, 14.99], [-6.82, -11.39, 14.99], [-4.55, -0.04, 16.56], [-6.84, -9.98, 17.5], [-6.75, -7.16, 17.42], [-9.06, -8.44, 18.19], [-9.14, -11.25, 19.71], [-6.84, -8.46, 19.96], [-4.55, -11.39, 6.97], [-11.37, -10.01, 7.7], [-11.37, -7.08, 7.7], [-4.55, -8.54, 8.32], [-4.55, -11.39, 10.09], [-11.37, -8.54, 10.08], [-4.55, -8.55, 11.7], [-11.37, -7.12, 12.53], [-11.37, -9.97, 12.53], [-4.55, -5.7, 13.35], [-4.55, -8.55, 14.99], [-11.37, -11.39, 14.99], [-4.54, -11.34, 16.67], [-11.33, -9.94, 17.4], [-11.41, -7.12, 17.48], [-4.53, -8.61, 18.31], [-0.22, -0.14, 20.08], [-11.25, -8.7, 19.91], [-1.68, -2.93, 33.4], [-4.08, -2.52, 33.04], [-3.31, -7.9, 33.2], [-10.86, -5.1, 33.11], [-4.16, -5.74, 32.42], [-5.87, -4.01, 32.26], [-3.39, -2.3, 30.86], [-10.44, -5.76, 30.7], [-9.47, -3.43, 30.68], [-3.45, -4.42, 30.44], [-5.84, -5.07, 29.89], [-3.06, -7.16, 29.53], [-9.65, -5.52, 28.34], [-3.04, -5.14, 28.11], [-2.09, -2.82, 28.09], [-5.17, -3.82, 27.87], [-7.57, -4.46, 27.31], [-4.79, -6.54, 26.94], [-2.31, -4.88, 25.75], [-4.8, -4.52, 25.53], [-3.86, -2.19, 25.5], [-11.48, -6.99, 25.28], [-9.27, -3.85, 24.71], [-1.97, -2.13, 24.43], [-4.04, -4.27, 23.07], [-11.19, -7.72, 22.98], [-10.35, -5.38, 22.97], [-4.16, -6.45, 22.71], [-1.93, -3.23, 22.34], [-6.9, -5.05, 20.84], [-6.23, -6.73, 33.4], [-8.63, -6.32, 33.04], [-3.31, -0.3, 33.2], [-6.32, -8.9, 33.11], [-8.71, -9.54, 32.42], [-10.42, -7.81, 32.26], [-7.94, -6.1, 30.86], [-5.89, -9.56, 30.7], [-4.92, -7.23, 30.68], [-8.0, -8.22, 30.44], [-10.39, -8.87, 29.89], [-7.61, -10.96, 29.53], [-5.1, -9.32, 28.34], [-7.58, -8.93, 28.11], [-6.64, -6.61, 28.09], [-9.71, -7.62, 27.87], [-12.12, -8.26, 27.31], [-9.33, -10.35, 26.94], [-6.88, -8.68, 25.73], [-9.36, -8.32, 25.52], [-8.41, -6.0, 25.53], [-6.92, -10.78, 25.27], [-4.78, -7.64, 24.73], [-6.58, -5.91, 24.39], [-8.65, -8.05, 23.0], [-2.06, -0.08, 23.0], [-5.69, -9.15, 22.66], [-8.68, -10.2, 22.62], [-6.56, -6.87, 22.28], [-12.74, -9.13, 21.76], [-10.78, -10.53, 33.4], [-4.08, -10.12, 33.04], [-7.86, -4.1, 33.2], [-6.32, -1.3, 33.11], [-8.71, -1.95, 32.42], [-1.32, -0.21, 32.26], [-12.49, -9.9, 30.86], [-5.89, -1.96, 30.7], [-9.47, -11.03, 30.68], [-8.0, -0.62, 30.44], [-1.3, -1.28, 29.89], [-7.61, -3.36, 29.53], [-5.1, -1.72, 28.34], [-7.58, -1.34, 28.11], [-11.19, -10.41, 28.09], [-0.62, -0.02, 27.87], [-3.03, -0.66, 27.31], [-9.33, -2.75, 26.95], [-6.85, -1.07, 25.73], [-9.34, -0.73, 25.51], [-12.96, -9.79, 25.5], [-6.9, -3.18, 25.27], [-4.75, -0.03, 24.71], [-11.09, -9.75, 24.42], [-8.61, -0.54, 23.04], [-6.54, -3.92, 22.95], [-5.62, -1.58, 22.61], [-8.64, -2.7, 22.56], [-11.1, -10.73, 22.31], [-3.47, -1.57, 21.76]], "largest_force_eV_per_A": 0.063}, "notes_on_the_results": {"warnings": ["The joined cell has rearranged, moving an atom of P in WP₂ by 1.7 Å, and another search could end elsewhere."]}, "run_times": ["structure search with the learned potential PET-MAD and D3 (162 atoms): 326 s on 16 vCPUs (AMD EPYC).", "r²SCAN+rVV10 relaxation of a slab in our DFT code, 5 runs (72 to 162 atoms): 44 to 772 s each on 16 vCPUs (AMD EPYC, Intel Xeon).", "r²SCAN+rVV10 single point of a slab in our DFT code, 2 runs (162 atoms): 189 to 284 s each on 60 vCPUs (AMD EPYC, Intel Xeon).", "r²SCAN+rVV10 single point of a slab in our DFT code, 3 runs (72 to 90 atoms): 84 to 123 s each on 16 vCPUs (AMD EPYC, Intel Xeon)."]}